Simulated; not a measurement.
{"formula": "Cu2PS5", "space_group": "P1", "property": "band gap and magnetic moments under pressure", "method": {"name": "r²SCAN+rVV10, from cells of slightly less and more volume with the shape and atoms relaxed, at 0 K", "program": "dft", "known_error": "In our tests of r²SCAN on nine mostly stiff crystals without moments, the gap's dE/d ln V was on average 1.0 eV from the measured one and its dE/dP 7 meV per GPa, though a soft crystal's error per GPa can be many times that, and those tests say nothing of a magnet's slopes."}, "notes": ["The remaining notes are on the crystal's structure and ground state.", "r²SCAN+rVV10 can choose the wrong magnetic order, or give one to a crystal that really has none."], "caution": "Some of these results are doubtful; see the notes after them.", "structure": {"cell": {"a": 4.888, "b": 5.995, "c": 6.19, "alpha": 97.47, "beta": 105.74, "gamma": 108.43}, "sites": [["Cu", "1a", 0, 0, 0], ["Cu", "1a", 0.1512, 0.6186, 0.3751], ["P", "1a", 0.16, 0.5348, 0.8255], ["S", "1a", 0.2249, 0.3359, 0.575], ["S", "1a", 0.398, 0.9554, 0.2748], ["S", "1a", 0.589, 0.7639, 0.0978], ["S", "1a", 0.9129, 0.3469, 0.0097], ["S", "1a", 0.9875, 0.7664, 0.6772]], "relaxed_in": "r²SCAN+rVV10", "starting_structure": "a calculated one from the Alexandria database"}, "values": {"gap_slope_with_pressure_meV_per_GPa": -39.3, "gap_slope_with_log_volume_eV": 1.11, "least_direct_gap_slope_with_log_volume_eV": 0.29, "log_moment_slope_with_log_volume": 0.57, "hydrostatic_bulk_modulus_GPa": 28.3}, "ground_state": {"method": "r²SCAN+rVV10", "program": "dft", "energy_above_hull_meV_per_atom": 88, "band_gap_eV": 0.17, "magnetic_order": "antiferromagnetic"}, "notes_on_the_results": {"notes": ["With 1% less and more volume (steps of 0.01 in ln V), and the shape and atoms relaxed, in the same magnetic order, the pressure changes by +0.29 and −0.27 GPa, which is a bulk modulus of 28.3 GPa. Each 1% of volume changes a by 0.29%, b by 0.28% and c by 0.15%, and the angles too.", "The r²SCAN+rVV10 gap changes by −11 meV when squeezed and by +11 meV when stretched, so dE/d ln V is 1.11 eV and dE/dP is −39.3 meV per GPa.", "The least direct gap changes by −3 meV when squeezed and by +3 meV when stretched, so its dE/d ln V is 0.29 eV and its dE/dP is −10.2 meV per GPa.", "The integral of the spin density's size, which is 0.10 μB per atom, changes by −0.63% when squeezed and by +0.52% when stretched, so d ln m/d ln V is 0.57.", "A slope of under 1 eV in the volume is within the method's error, so even its sign is unsure.", "The remaining notes are on the crystal's structure and ground state.", "The crystal's relaxation moved far from the starting structure.", "The crystal's strongest bonds, judged by their lengths, formed layers before its relaxation, and now form a three-dimensional network.", "In r²SCAN+rVV10, a gap as narrow as this crystal's is often half the real one, or less."]}, "run_times": {"this_property": ["r²SCAN+rVV10 relaxation in a fixed cell, 11 runs (16 atoms, 120 k-points, spin-polarised): from 34 s (3 steps) to 2.4 min (6 steps) on 16 vCPUs, summing to 14 min.", "r²SCAN+rVV10 single point with band energies, 3 runs (16 atoms, 120 k-points, spin-polarised): from 74 s to 1.8 min (both of those: bands at 229 k-points) on 16 vCPUs, summing to 4.4 min.", "Together these used 5.0 vCPU-hours."]}}